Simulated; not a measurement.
{"formula": "Ca2MgAsP", "space_group": "Cmc2_1", "property": "infrared spectrum", "method": {"name": "r²SCAN, from the harmonic vibrations at Γ and the Born charges", "program": "dft", "known_error": "In our tests of r²SCAN on 200 measured infrared and Raman lines of 41 crystals, half of the frequencies were within 1.6% and nine in ten within 7%, soft ones worst, but no intensity was compared with a measurement."}, "notes": ["By symmetry, the optical modes are 5A2, seen in Raman spectra alone; and 9A1 + 4B1 + 9B2, seen in both Raman and infrared spectra.", "Only a few kinds of bond are examined in naming a mode's motion, so it may also stretch others.", "The lines are at their harmonic, transverse frequencies. Stability away from Γ wasn't calculated. Intensities are areas, averaged over directions and for a mole of the formula as it's written. A relative one has the largest as 100, and is null where symmetry forbids the line. Brackets give the direction of the field that is absorbed. Only the main shares of the kinetic energy are given.", "The remaining notes are on the crystal's structure and ground state.", "The gap in r²SCAN is typically 20 to 30% too narrow, by our tests."], "caution": "Some of these results are doubtful; see the notes after them.", "structure": {"cell": {"a": 4.219, "b": 15.943, "c": 7.286}, "sites": [["Ca", "4a", 0, 0.0388, 0], ["Ca", "4a", 0, 0.2051, 0.35], ["Mg", "4a", 0, 0.4016, 0.1576], ["As", "4a", 0, 0.4375, 0.7951], ["P", "4a", 0, 0.1755, 0.7465]], "relaxed_in": "r²SCAN", "starting_structure": "a calculated one from the Open Quantum Materials Database"}, "values": {"infrared_active_lines": 22, "strongest_line_cm-1": 350, "its_intensity_km_per_mol": 405, "total_intensity_km_per_mol": 2327, "highest_polar_longitudinal_frequency_cm-1": 389, "lines": [{"frequency_cm-1": 100, "symmetry": "A1 (∥ c)", "relative_intensity": 4, "raman_active": true, "kinetic_energy": "As 57%, Ca 27%"}, {"frequency_cm-1": 117, "symmetry": "A2", "relative_intensity": null, "raman_active": true, "kinetic_energy": "As 67%, Ca 30%"}, {"frequency_cm-1": 125, "symmetry": "B1 (∥ a)", "relative_intensity": 13, "raman_active": true, "kinetic_energy": "Ca 64%, As 28%"}, {"frequency_cm-1": 126, "symmetry": "B2 (∥ b)", "relative_intensity": 0, "raman_active": true, "kinetic_energy": "Ca 52%, As 22%"}, {"frequency_cm-1": 131, "symmetry": "A1 (∥ c)", "relative_intensity": 5, "raman_active": true, "kinetic_energy": "Ca 85%"}, {"frequency_cm-1": 142, "symmetry": "A2", "relative_intensity": null, "raman_active": true, "kinetic_energy": "Ca 57%, As 32%"}, {"frequency_cm-1": 147, "symmetry": "A1 (∥ c)", "relative_intensity": 0, "raman_active": true, "kinetic_energy": "Ca 51%, As 22%, P 20%"}, {"frequency_cm-1": 153, "symmetry": "B2 (∥ b)", "relative_intensity": 27, "raman_active": true, "kinetic_energy": "Ca 44%, As 33%"}, {"frequency_cm-1": 159, "symmetry": "B2 (∥ b)", "relative_intensity": 41, "raman_active": true, "kinetic_energy": "As 59%, Ca 32%"}, {"frequency_cm-1": 165, "symmetry": "A2", "relative_intensity": null, "raman_active": true, "kinetic_energy": "Ca 95%"}, {"frequency_cm-1": 170, "symmetry": "A1 (∥ c)", "relative_intensity": 0, "raman_active": true, "kinetic_energy": "Ca 53%, As 40%"}, {"frequency_cm-1": 171, "symmetry": "B1 (∥ a)", "relative_intensity": 14, "raman_active": true, "kinetic_energy": "Ca 44%, As 34%"}, {"frequency_cm-1": 176, "symmetry": "A2", "relative_intensity": null, "raman_active": true, "kinetic_energy": "P 45%, Mg 37%, Ca 17%"}, {"frequency_cm-1": 188, "symmetry": "B2 (∥ b)", "relative_intensity": 0, "raman_active": true, "kinetic_energy": "Ca 66%"}, {"frequency_cm-1": 188, "symmetry": "A1 (∥ c)", "relative_intensity": 21, "raman_active": true, "kinetic_energy": "Ca 70%, As 24%"}, {"frequency_cm-1": 201, "symmetry": "B2 (∥ b)", "relative_intensity": 1, "raman_active": true, "kinetic_energy": "Ca 37%, As 32%, Mg 20%"}, {"frequency_cm-1": 208, "symmetry": "A1 (∥ c)", "relative_intensity": 57, "raman_active": true, "kinetic_energy": "Mg 36%, P 30%, Ca 27%"}, {"frequency_cm-1": 209, "symmetry": "B1 (∥ a)", "relative_intensity": 80, "raman_active": true, "kinetic_energy": "Ca 53%, P 27%, Mg 17%"}, {"frequency_cm-1": 229, "symmetry": "A1 (∥ c)", "relative_intensity": 10, "raman_active": true, "kinetic_energy": "Mg 38%, Ca 27%, P 27%", "motion": "stretches Mg–As"}, {"frequency_cm-1": 236, "symmetry": "A1 (∥ c)", "relative_intensity": 73, "raman_active": true, "kinetic_energy": "P 57%, Mg 29%"}, {"frequency_cm-1": 240, "symmetry": "B2 (∥ b)", "relative_intensity": 12, "raman_active": true, "kinetic_energy": "Ca 57%, P 32%"}, {"frequency_cm-1": 245, "symmetry": "B2 (∥ b)", "relative_intensity": 67, "raman_active": true, "kinetic_energy": "P 74%, Ca 19%"}, {"frequency_cm-1": 285, "symmetry": "B2 (∥ b)", "relative_intensity": 1, "raman_active": true, "kinetic_energy": "Ca 51%, Mg 43%"}, {"frequency_cm-1": 307, "symmetry": "B2 (∥ b)", "relative_intensity": 42, "raman_active": true, "kinetic_energy": "Mg 75%, P 20%", "motion": "stretches Mg–As and Mg–P"}, {"frequency_cm-1": 332, "symmetry": "A1 (∥ c)", "relative_intensity": 4, "raman_active": true, "kinetic_energy": "Mg 60%, P 29%", "motion": "stretches Mg–P and Mg–As"}, {"frequency_cm-1": 350, "symmetry": "B1 (∥ a)", "relative_intensity": 100, "raman_active": true, "kinetic_energy": "Mg 57%, P 42%", "motion": "stretches Mg–P"}, {"frequency_cm-1": 351, "symmetry": "A2", "relative_intensity": null, "raman_active": true, "kinetic_energy": "Mg 57%, P 42%", "motion": "stretches Mg–P"}]}, "ground_state": {"method": "r²SCAN", "program": "dft", "energy_above_hull_meV_per_atom": 0, "magnetic_order": "none"}, "notes_on_the_results": {"notes": ["The second strongest line, at 209 cm⁻¹, is 80% as strong as the strongest, so a small error could make them change places.", "The Born charges, as means over directions and each element's atoms, are 2.20 for Ca, 1.66 for Mg, −2.98 for As and −3.09 for P. A line's dipole needn't follow from the mean Born charges, since their principal values run from 1.56 to 2.95 for Ca."]}, "run_times": {"this_property": ["r²SCAN DFPT Γ-point phonons, permittivity and Born charges with their ground state (10 atoms, 60 k-points, further k-points of its own for the field's response): 48 s on 16 vCPUs (Intel Xeon)."]}}